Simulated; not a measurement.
{"formula": "Cs2ZnS2", "space_group": "Ibam", "property": "effective masses", "method": {"name": "r²SCAN+rVV10 without spin–orbit coupling or phonons, as the bare bands' conductivity masses, averaged over each edge's carriers at 300 K", "program": "The DFT code and BoltzTraP2 26.3.1", "known_error": "In our tests against HSE06 with spin–orbit coupling, r²SCAN's mean masses were 8% off for the electrons of 12 semiconductors and 13% off for the holes of nine, which were mostly too light."}, "notes": ["A carrier's mass is the harmonic mean over directions.", "The distance to the next band is the least at one k-point, among the states within 0.1 eV of the edge.", "Coordinates of k are in the reciprocal axes of the conventional cell.", "The remaining notes are on the crystal's structure and ground state.", "The gap in r²SCAN+rVV10 is typically 20 to 30% too narrow, by our tests."], "values": {"electron_mass_mₑ": 0.3, "electron_masses_by_direction_mₑ": {"along c": 0.28, "along a": 0.3, "along b": 0.31}, "electron_density_of_states_mass_mₑ": 0.29, "effective_density_of_conduction_states_at_300_K_per_cm3": 4e+18, "conduction_bottom_at": "Γ", "distance_to_the_next_conduction_band_eV": 0.83, "hole_mass_mₑ": 2.9, "hole_masses_by_direction_mₑ": {"along c": 1.7, "along a": 2.6, "along b": 16}, "hole_density_of_states_mass_mₑ": 6.3, "effective_density_of_valence_states_at_300_K_per_cm3": 3.9e+20, "valence_top_at": "near k = (0, 1, 0.27)", "distance_to_the_next_valence_band_eV": 0.01}, "structure": {"cell": {"a": 7.167, "b": 13.793, "c": 6.344}, "sites": [["Cs", "8j", 0.166, 0.3507, 0], ["Zn", "4a", 0, 0, 0.25], ["S", "8j", 0.1719, 0.0928, 0]], "relaxed_in": "r²SCAN+rVV10", "starting_structure": "a calculated one, made by putting other elements into a structure from the Materials Project or the Crystallography Open Database and relaxing it with the learned potential PET-OMat"}, "ground_state": {"method": "r²SCAN+rVV10", "program": "dft", "energy_above_hull_meV_per_atom": 0, "magnetic_order": "none"}, "run_times": {"this_property": ["r²SCAN+rVV10 single point with band energies, 2 runs (10 atoms, 32 k-points): 10 s (bands at 1 k-point) and 19 s (bands at 40 k-points) on 4 vCPUs (Intel Xeon).", "r²SCAN+rVV10 single point with band energies, 5 runs (10 atoms, 32 k-points): from 11 s (bands at 93 k-points) to 22 s (bands at 260 k-points) on 16 vCPUs (Intel Xeon), summing to 85 s.", "BoltzTraP2, band interpolation and Boltzmann transport (10 atoms, 7 bands, 609 irreducible k-points): 16 s on 4 vCPUs (AMD EPYC).", "Together these used 26 vCPU-minutes."]}}